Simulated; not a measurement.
{"formula": "MgGa2SnAs4", "space_group": "I-42m", "property": "doping limits", "method": {"name": "r²SCAN+rVV10 supercells of the charged native defects, at one k-point, corrected for their size, and set against HSE06's band edges", "program": "VASP 6.6.1, with our DFT code for the band edges and the permittivity, and pydefect 0.10.1 for the correction", "known_error": "Where two crystals' limits differed by 0.75 eV or more, the one with the lower value had reached the higher measured carrier density in 26 of 26 p-type pairs, mostly against three oxides, and 36 of 47 n-type ones, and in wide gaps the limits can be too hopeful by 0.7 eV or more."}, "notes": ["The limits are from vacancies of Mg, Ga, Sn and As; interstitial Mg, Ga, Sn and As; the antisites As on Mg, As on Ga, As on Sn, Mg on As, Ga on Mg, Sn on Mg, Sn on Ga, Mg on Ga, Mg on Sn, Ga on As, Ga on Sn and Sn on As. Net charges are in brackets, with any spin. With its electrons paired, each is taken at its usual charges, or, if it has none, at growing charges of both signs, up to one that is too great for it, and beyond 4 only as far as its ions' full charges lead. Unpaired electrons are tried where one of those states has a level for them. A listed state needn't be the defect's stable one anywhere in the gap, and at a high charge may include carriers that the host traps beside it. The supercell has 48 atoms, and its images lie 10.9 Å apart. There, at one mean-value k-point, away from Γ, VASP relaxed 85 defect structures with PBEsol, and then, with r²SCAN+rVV10, each defect's best at each charge that it held. A relaxation stops, often at its first step in the second functional, once it is predicted to gain under 4 meV more in the first or 8 meV in the second, and that gain is counted. One that runs out of steps may have up to 50 meV left. The size correction (after Kumagai and Oba) uses a static permittivity of 13.2 to 13.4 by axis.", "A limit is the Fermi level at which the first of these native defects costs nothing, and says nothing of whether a dopant dissolves or is shallow.", "The remaining notes are on the crystal's structure and ground state.", "With spin–orbit coupling a gap in r²SCAN+rVV10 is usually too narrow, so it needn't be nearer the real one than the gap without."], "caution": "Some of these results are doubtful; see the notes after them.", "values": {"host_band_gap_eV": 1.17, "p_type_limit_above_valence_band_eV": 0.54, "n_type_limit_below_conduction_band_eV": 0.16, "growth_for_these_limits": "the best for each doping"}, "structure": {"cell": {"a": 5.819, "c": 11.735}, "sites": [["Mg", "2a", 0, 0, 0], ["Ga", "4d", 0, 0.5, 0.25], ["Sn", "2b", 0, 0, 0.5], ["As", "8i", 0.2471, 0.2471, 0.1333]], "relaxed_in": "r²SCAN+rVV10", "starting_structure": "a calculated one from the Alexandria database"}, "ground_state": {"method": "r²SCAN+rVV10", "program": "our DFT code", "energy_above_hull_meV_per_atom": 24, "magnetic_order": "none"}, "notes_on_the_results": {"notes": ["Aligned by the mean electrostatic potential, HSE06's valence-band top lies 0.17 eV below r²SCAN+rVV10's, and its conduction-band bottom 0.19 eV above r²SCAN+rVV10's, whose gap is 0.81 eV with the supercell's settings. These values leave out spin–orbit coupling, which narrows the ground state's gap by 0.10 eV. The chemical potentials are bounded by the crystal's competing phases, calculated in our DFT code with r²SCAN+rVV10 at 0 K. Any lower form of its own formula is ignored. These energies put the crystal 24 meV per atom above its competing phases of other formulas, which is within the functional's error, so it is taken as level with them, which narrows the chemical potentials' range or fixes them.", "p-type limit: 0.54 eV, counted from the valence-band top into the gap. With the Fermi level there, Ga on Mg (+) costs nothing. This is with chemical potentials, counted from the elements at 0 K, of −1.26 eV for Mg, −0.82 eV for Ga, −0.22 eV for Sn and −0.06 eV for As, in equilibrium with solid GaAs from the Materials Project, solid MgSnAs₂ from the Materials Project, solid Mg₃As₂ from the Materials Project and solid MgAs₄ from the Materials Project.", "In that growth, with the Fermi level at the valence-band top, the formation energies, in the order in which the donors would pin it, are −0.54 eV for Ga on Mg (+), −0.51 eV for Sn on Ga (+), −0.63 eV for Sn on Mg (2+), 0.65 eV for As on Mg (3+), 0.54 eV for As on Ga (2+), 0.56 eV for interstitial Mg (2+), 0.62 eV for As on Mg (2+, spin 1/2), 0.37 eV for As on Sn (+), 1.98 eV for interstitial Ga (3+), 0.67 eV for Sn on Mg (+, spin 1/2), 2.24 eV for interstitial As (3+), 0.75 eV for As on Ga (+, spin 1/2), 2.52 eV for the As vacancy (3+), 4.44 eV for Mg on As (5+), 2.77 eV for Mg on As (3+), 3.74 eV for interstitial Sn (4+), 0.95 eV for As on Mg (+), 1.96 eV for interstitial Ga (2+, spin 1/2), 3.02 eV for interstitial Sn (3+, spin 1/2), 4.08 eV for Mg on As (4+, spin 1/2), 2.11 eV for the As vacancy (2+, spin 1/2), 2.42 eV for interstitial As (2+, spin 1/2), 2.46 eV for interstitial Sn (2+), 2.67 eV for Mg on As (2+, spin 1/2), 1.59 eV for the As vacancy (+), 2.20 eV for interstitial Ga (+), 2.37 eV for interstitial As (+) and 2.76 eV for Mg on As (+). Where a defect costs more at a greater charge, by these energies it never takes that charge with the Fermi level in the gap. Ga on Mg (+) has 4 As at 2.48 Å, where Mg had 4 As at 2.57 Å.", "n-type limit: 0.16 eV, counted from the conduction-band bottom into the gap. With the Fermi level there, Mg on Ga (−) costs nothing. By HSE06's edges that is too near the edge to tell whether n-type doping is hindered. This is with chemical potentials, counted from the elements at 0 K, of −1.40 eV for Mg, −0.85 eV for Ga, −0.15 eV for Sn and −0.03 eV for As, in equilibrium with solid GaAs from the Materials Project, solid MgSnAs₂ from the Materials Project, solid SnAs from the Materials Project and solid SnAs₃ (structure by analogy).", "In that growth, with the Fermi level at the conduction-band bottom, the formation energies, in the order in which the acceptors would pin it, are −0.16 eV for Mg on Ga (−), −0.05 eV for Ga on Sn (−), 0.46 eV for Mg on Sn (2−), 0.53 eV for the Mg vacancy (2−), 1.22 eV for the Ga vacancy (3−), 1.47 eV for the Ga vacancy (2−, spin 1/2), 3.04 eV for the Sn vacancy (4−), 2.46 eV for the Sn vacancy (3−, spin 1/2), 2.83 eV for the As vacancy (3−), 2.39 eV for the As vacancy (2−, spin 1/2), 1.22 eV for Mg on Sn (−, spin 1/2), 2.61 eV for Ga on As (2−), 1.35 eV for the Mg vacancy (−, spin 1/2), 1.41 eV for Sn on As (−), 4.60 eV for interstitial As (3−), 1.66 eV for Sn on Ga (−), 5.06 eV for Mg on As (3−), 2.06 eV for interstitial As (−), 4.12 eV for interstitial As (2−, spin 1/2), 4.17 eV for Mg on As (2−, spin 1/2), 2.22 eV for the As vacancy (−), 2.38 eV for Ga on As (−, spin 1/2) and 3.41 eV for Mg on As (−). Where a defect costs more at a greater charge, by these energies it never takes that charge with the Fermi level in the gap. Mg on Ga (−) has 4 As at 2.56 Å, where Ga had 4 As at 2.47 Å.", "Ga on Mg (−), Ga on Sn (3−) and Ga on Sn (2−) are left out, since each doesn't hold that charge here, and gives electrons to the conduction band or to distant atoms. Whether a defect holds a charge was tested only in PBEsol or r²SCAN, so a state that is left out might be held with the Fermi level between r²SCAN's band edge and HSE06's. The n-type limit lies beyond r²SCAN's own band edge, so such a state could pin the Fermi level sooner. A hole or an electron in a wide orbital that is made of a band's own states is taken to move with that band's edge from r²SCAN to HSE06. The formation energies above include that change, which is 0.33 eV for interstitial Sn (4+), 0.17 eV for interstitial Sn (3+, spin 1/2), 0.19 eV for Sn on Mg (+, spin 1/2), 0.17 eV for the Mg vacancy (−, spin 1/2), 0.19 eV for interstitial As (2−, spin 1/2), 0.39 eV for Mg on As (3−), 0.19 eV for Mg on As (2−, spin 1/2), 0.17 eV for Mg on Sn (−, spin 1/2) and 0.39 eV for Sn on Ga (−).", "The remaining notes are on the crystal's structure and ground state.", "At its size, the gap in r²SCAN+rVV10 is typically 20 to 40% too narrow, by our tests, and can be under half the real one."]}, "run_times": {"this_property": ["Our DFT code, r²SCAN single point, 2 runs (8 atoms): 5 s (75 k-points) and 13 s (200 k-points) on 4 vCPUs (Intel Xeon).", "Our DFT code, r²SCAN single point with band energies, 3 runs (8 atoms): from 6 s (5×5×5 k-mesh, bands at 4 k-points) to 12 s (147 k-points, bands at 70 k-points) on 4 vCPUs, summing to 28 s.", "Our DFT code, HSE06 single point with band energies (8 atoms, 75 k-points, bands at 1 k-point): 58 s on 16 vCPUs (Intel Xeon).", "Our DFT code, r²SCAN DFPT Γ-point phonons, permittivity and Born charges with their ground state (8 atoms, 147 k-points, further k-points of its own for the field's response): 62 s on 16 vCPUs (AMD EPYC).", "pydefect, finite-size charge corrections, 137 runs: 2 to 4 s each on 4 vCPUs (Intel Xeon), summing to 5.3 min.", "Its runs, timed or not, include those on the perfect crystal, and any on an element, but not those behind its hull of competing phases."]}}